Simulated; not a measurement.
{"formula": "Ta4NbS8", "space_group": "P6_3/mmc", "property": "magnetic moments under pressure", "method": {"name": "r²SCAN, from cells of slightly less and more volume with the shape and atoms relaxed, at 0 K", "program": "dft", "known_error": "In our tests of r²SCAN on three strongly magnetic metals, the net moment's fall with pressure was within 12% of the measured one in two of them, but three times too small in YFe₂, and in 29 crystals whose d ln m/d ln V was 1 or more, another meta-GGA found no magnetic order in half, and typically differed by a factor of two in the rest."}, "notes": ["The values leave out spin–orbit coupling.", "The remaining notes are on the crystal's structure and ground state.", "r²SCAN can give a metal moments that are too large, or that the real one lacks, and can choose the wrong order."], "structure": {"cell": {"a": 6.646, "c": 12.713}, "sites": [["Ta", "2b", 0, 0, 0.25], ["Ta", "6h", 0.4949, 0.9898, 0.25], ["Nb", "2a", 0, 0, 0], ["S", "4f", "1/3", "2/3", 0.1248], ["S", "12k", 0.1674, 0.3348, 0.6269]], "relaxed_in": "r²SCAN", "starting_structure": "a guess, made by putting other elements into another crystal's structure, and relaxing or resizing it with learned potentials"}, "values": {"log_moment_slope_with_log_volume": 1.67, "hydrostatic_bulk_modulus_GPa": 93.6}, "ground_state": {"method": "r²SCAN", "program": "dft", "energy_above_hull_meV_per_atom": 0, "magnetic_order": "ferromagnetic"}, "notes_on_the_results": {"notes": ["With 2% less and more volume (steps of 0.02 in ln V), and the shape and atoms relaxed, in the same magnetic order, the pressure changes by +1.97 and −1.78 GPa, which is a bulk modulus of 93.6 GPa. Each 1% of volume changes a by 0.27% and c by 0.47%.", "The integral of the spin density's size, which is 0.16 μB per atom, changes by −3.26% when squeezed and by +3.40% when stretched, so d ln m/d ln V is 1.67. The net moment changes by −0.040 and +0.052 μB per formula unit."]}, "run_times": {"this_property": ["r²SCAN relaxation in a fixed cell, 5 runs (26 atoms, 256 k-points, spin-polarised): from 46 s to 95 s (both of those: 4 steps) on 16 vCPUs, summing to 5.1 min."]}}